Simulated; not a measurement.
{"formula": "LiUBr4", "space_group": "C2/m", "property": "refractive index and optical absorption", "method": {"name": "r²SCAN+rVV10 by independent particles, moved to HSE06's gap, without excitons, local fields, phonons or spin–orbit coupling", "program": "dft", "known_error": "We have no test on magnets, and in our tests on 54 other crystals with direct gaps over 1.2 eV, it missed the refractive index measured below the gap by 3% on average."}, "notes": ["Spin–orbit coupling, which is left out, splits a partly filled f shell, and may change the gap and this spectrum markedly.", "The onsets share the error of HSE06's gap. We have no test on such magnets, and in our tests on four magnetic dioxides of actinides HSE06 missed the measured gap by 0.3 eV on average.", "The remaining notes are on the crystal's structure and ground state.", "A partly filled 5f shell has several states in r²SCAN, and a calculation can end in one that is up to 0.1 eV per atom above the lowest, with another gap and another ranking of the magnetic orders.", "The ground state's moments on uranium are the spins alone, without the orbital moments that spin–orbit coupling brings. The real moments on uranium, and their order, may be quite different, or they may vanish.", "r²SCAN puts the filled 5f levels of uranium too high and the empty ones too low, so the real gap may be much wider than r²SCAN's, as it was by 1.5 to 2 eV in our tests of three dioxides.", "With spin–orbit coupling a gap in r²SCAN+rVV10 is usually too narrow, so it needn't be nearer the real one than the gap without.", "r²SCAN+rVV10 can choose the wrong magnetic order, or give one to a crystal that really has none."], "caution": "Some of these results are doubtful; see the notes after them.", "values": {"refractive_index_at_long_wavelengths": 1.9, "electronic_permittivity": 3.6, "refractive_index_at_589_nm": 2.03, "refractive_index_at_589_nm_by_polarisation": {"at 28° from a": 1.96, "at 18° from c": 1.99, "along b": 2.14}, "birefringence_at_long_wavelengths": 0.077, "birefringence_at_589_nm": 0.183, "abbe_number": null, "onset_of_direct_absorption_at_1_per_μm_eV": 2.26, "onset_above_band_gap_eV": 0.05, "onset_of_direct_absorption_at_10_per_μm_eV": 5.84, "direct_absorption_at_589_nm_per_μm": 0, "efficiency_of_an_ideal_solar_cell_0.5_μm_thick_by_direct_absorption_percent": 16.9}, "structure": {"cell": {"a": 12.788, "b": 4.221, "c": 7.007, "beta": 100.53}, "sites": [["Li", "2a", 0, 0, 0], ["U", "2d", 0, 0.5, 0.5], ["Br", "4i", 0.1298, 0, 0.3677], ["Br", "4i", 0.3805, 0, 0.1141]], "relaxed_in": "r²SCAN+rVV10", "starting_structure": "a calculated one from the Alexandria database"}, "ground_state": {"method": "r²SCAN+rVV10", "program": "dft", "energy_above_hull_meV_per_atom": 86, "magnetic_order": "antiferromagnetic"}, "notes_on_the_results": {"notes": ["Every transition is moved up by 1.14 eV, which makes the least direct gap 2.21 eV, as in HSE06. That is also its band gap.", "The transition across r²SCAN+rVV10's least direct gap is weak: its Kane energy 2|p|²/m is 0.04 eV, as a mean over polarisations. No transition at that point up to 3.0 eV higher has a mean Kane energy of 1 eV.", "Some polarisation reaches 1 per μm at 2.21 eV, and at 3.01 eV all of them do, a spread of 0.80 eV. The first polarisation lies at 27° from a and the last at 13° from b, 89° apart. In between, the strongest absorption falls back to 1.9 per μm, at 2.98 eV.", "Up to 9 eV, the mean ε₂, smoothed by 0.1 eV, has peaks of 0.90 at 2.5 eV, 0.83 at 3.5 eV, 0.17 at 4.5 eV and 3.8 at 7.4 eV.", "The mean index doesn't rise from 656 nm to 486, where it is 1.98 and 1.97, so it has no Abbe number.", "Sunlight (AM1.5G) offers 10.4 mA/cm² above the band gap of 2.21 eV, of which a film 500 nm thick on a mirror, with no reflection at its front, absorbs 9.6. With only the radiative loss of a perfect absorber with that gap, a film's efficiency would be 16.9%. That is as uncertain as the absorption near the edge.", "The shift exceeds the gap that it corrects, so the strength of the absorption near the edge is uncertain. Where that absorption is strong, the index is uncertain too, even at long wavelengths. In a magnet one shift for all transitions is crude, and those within an ion's own shell, which colour many such crystals, are missing. Local fields would lower the index and the absorption most for light polarised perpendicular to its layers. In our tests on four layered semiconductors, that index less the one within the layers was 0.2 to 0.6 too high, so a large birefringence may be half the real one, and a small one many times too small or of the wrong sign. With uranium, spin–orbit coupling could lower the edge by anything from almost nothing to about 1.2 eV, and no value from this spectrum is corrected for that. If p, d or f levels of uranium form a band edge, spin–orbit coupling mixes them, which can brighten a weak or forbidden transition, though not one that parity forbids, and can shrink the spread between polarisations. r²SCAN+rVV10 misplaces the f levels of uranium, so the transitions from or to them are unreliable."]}, "run_times": {"this_property": ["HSE06 single point with band energies, with its SCF unconverged, 2 runs (12 atoms, 18 k-points, bands at 6 k-points, spin-polarised): 50 s to 2.1 min each on 16 vCPUs (Intel Xeon).", "PBEsol+U single point, 2 runs (12 atoms, 8 k-points, spin-polarised): 16 s to 2.1 min each on 4 vCPUs (Intel Xeon).", "PBEsol+U search for the lowest filling of the orbitals (12 atoms, 8 k-points, spin-polarised, light settings): 2.0 min on 4 vCPUs (Intel Xeon).", "HSE06 single point with band energies (12 atoms, 18 k-points, bands at 6 k-points, spin-polarised): 8.3 min on 16 vCPUs (Intel Xeon).", "r²SCAN+rVV10 single point with independent-particle optics, 2 runs (12 atoms, 120 k-points, spin-polarised): 8.1 min (1 k-point for the optics, 44 empty bands) and 23 min (89 empty bands, k·p interpolation between the k-points) on 16 vCPUs (Intel Xeon).", "Together these used 11 vCPU-hours."]}}